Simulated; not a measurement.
{"series": "The Σ29 (730)[001] symmetric tilt boundary in bcc crystals", "what_changes": "the crystal", "about": "These values are gathered from the members' own records, and the series may have further members that aren't given here. A pair of members is compared in the methods that have both. The methods disagree on it if two put it in opposite orders, each by more than any stated margin, and it's otherwise too close to tell if one is within that margin. Signs are counted likewise. A percentage is null where the mean size is within the margin. Agreement between methods doesn't show that they're right.", "quantities": [{"quantity": "the boundary's energy, in J/m²", "methods_and_checks": [{"for": ["Fe"], "about": "DFT at 0 K in the DFT code, on the lowest form that a search with potentials found, but for any that was set aside. The parted faces keep the boundary's repeat, with no larger reconstruction, and may keep part of the boundary. This sort missed its lab check, of clean boundaries in metals. The median of three of our higher-energy boundaries stood for a polycrystal. The energies were measured hot, and ours are at 0 K. Works of separation are unchecked."}, {"for": ["Mo", "Nb", "Ta", "W"], "about": "DFT at 0 K in the DFT code, on the lowest form that a search with potentials found, but for any that was set aside. r²SCAN relaxed it, and PBEsol and RPBE are single points, scaled to their own bulk volumes. The parted faces keep the boundary's repeat, with no larger reconstruction, and may keep part of the boundary. This sort missed its lab check, of clean boundaries in metals. The median of three of our higher-energy boundaries stood for a polycrystal. The energies were measured hot, and ours are at 0 K. Works of separation are unchecked."}, {"for": ["V"], "about": "DFT at 0 K in the DFT code, on the lowest form that a search with potentials found, but for any that was set aside. The parted faces keep the boundary's repeat, with no larger reconstruction, and may keep part of the boundary. This sort missed its lab check, of clean boundaries in metals. The median of three of our higher-energy boundaries stood for a polycrystal. The energies were measured hot, and ours are at 0 K. Works of separation are unchecked."}], "members": [{"member": "Fe", "note": "r²SCAN gives bulk iron a moment of 2.65 μB, where our other three methods give 2.0 to 2.2, so it's the outlier in magnetism, though it's the main method here.", "r²SCAN": 1.525, "PBEsol": 2.078, "RPBE": 1.662}, {"member": "Mo", "r²SCAN": 2.242, "PBEsol": 2.203, "RPBE": 2.007}, {"member": "Nb", "note": "The grains are distorted even in their middles (an atom's neighbours lie up to 0.16 Å from their places), so the two boundaries interact. ", "r²SCAN": 1.238, "PBEsol": 1.342, "RPBE": 1.218}, {"member": "Ta", "r²SCAN": 1.633, "PBEsol": 1.648, "RPBE": 1.5}, {"member": "V"}, {"member": "W", "r²SCAN": 2.956, "PBEsol": 2.824, "RPBE": 2.621}]}, {"quantity": "the work of separation, in J/m²", "methods_and_checks": [{"for": ["Fe"], "about": "DFT at 0 K in the DFT code, on the lowest form that a search with potentials found, but for any that was set aside. The parted faces keep the boundary's repeat, with no larger reconstruction, and may keep part of the boundary. This sort missed its lab check, of clean boundaries in metals. The median of three of our higher-energy boundaries stood for a polycrystal. The energies were measured hot, and ours are at 0 K. Works of separation are unchecked."}, {"for": ["Mo", "Nb", "Ta", "W"], "about": "DFT at 0 K in the DFT code, on the lowest form that a search with potentials found, but for any that was set aside. r²SCAN relaxed it, and PBEsol and RPBE are single points, scaled to their own bulk volumes. The parted faces keep the boundary's repeat, with no larger reconstruction, and may keep part of the boundary. This sort missed its lab check, of clean boundaries in metals. The median of three of our higher-energy boundaries stood for a polycrystal. The energies were measured hot, and ours are at 0 K. Works of separation are unchecked."}, {"for": ["V"], "about": "DFT at 0 K in the DFT code, on the lowest form that a search with potentials found, but for any that was set aside. The parted faces keep the boundary's repeat, with no larger reconstruction, and may keep part of the boundary. This sort missed its lab check, of clean boundaries in metals. The median of three of our higher-energy boundaries stood for a polycrystal. The energies were measured hot, and ours are at 0 K. Works of separation are unchecked."}], "members": [{"member": "Fe", "note": "r²SCAN gives bulk iron a moment of 2.65 μB, where our other three methods give 2.0 to 2.2, so it's the outlier in magnetism, though it's the main method here.", "r²SCAN": 3.49, "PBEsol": 4.18, "RPBE": 2.9}, {"member": "Mo", "r²SCAN": 4.5, "PBEsol": 4.77, "RPBE": 3.87}, {"member": "Nb", "note": "The grains are distorted even in their middles (an atom's neighbours lie up to 0.16 Å from their places), so the two boundaries interact. ", "r²SCAN": 3.57, "PBEsol": 3.76, "RPBE": 3.01}, {"member": "Ta", "r²SCAN": 3.83, "PBEsol": 3.98, "RPBE": 3.26}, {"member": "V"}, {"member": "W", "r²SCAN": 5.18, "PBEsol": 5.36, "RPBE": 4.5}]}, {"quantity": "the excess volume, in Å³/Å²", "methods_and_checks": [{"for": ["Fe"], "about": "DFT at 0 K in the DFT code, on the lowest form that a search with potentials found, but for any that was set aside. The parted faces keep the boundary's repeat, with no larger reconstruction, and may keep part of the boundary. This sort missed its lab check, of clean boundaries in metals. The median of three of our higher-energy boundaries stood for a polycrystal. The energies were measured hot, and ours are at 0 K. Works of separation are unchecked."}, {"for": ["Mo", "Nb", "Ta", "W"], "about": "DFT at 0 K in the DFT code, on the lowest form that a search with potentials found, but for any that was set aside. r²SCAN relaxed it, and PBEsol and RPBE are single points, scaled to their own bulk volumes. The parted faces keep the boundary's repeat, with no larger reconstruction, and may keep part of the boundary. This sort missed its lab check, of clean boundaries in metals. The median of three of our higher-energy boundaries stood for a polycrystal. The energies were measured hot, and ours are at 0 K. Works of separation are unchecked."}, {"for": ["V"], "about": "DFT at 0 K in the DFT code, on the lowest form that a search with potentials found, but for any that was set aside. The parted faces keep the boundary's repeat, with no larger reconstruction, and may keep part of the boundary. This sort missed its lab check, of clean boundaries in metals. The median of three of our higher-energy boundaries stood for a polycrystal. The energies were measured hot, and ours are at 0 K. Works of separation are unchecked."}], "members": [{"member": "Fe", "note": "r²SCAN gives bulk iron a moment of 2.65 μB, where our other three methods give 2.0 to 2.2, so it's the outlier in magnetism, though it's the main method here.", "r²SCAN": 0.37}, {"member": "Mo", "r²SCAN": 0.25}, {"member": "Nb", "note": "The grains are distorted even in their middles (an atom's neighbours lie up to 0.16 Å from their places), so the two boundaries interact. ", "r²SCAN": 0.26}, {"member": "Ta", "r²SCAN": 0.24}, {"member": "V"}, {"member": "W", "r²SCAN": 0.32}]}]}